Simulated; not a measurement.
{"formula": "CsTlRuO4", "space_group": "I-4", "property": "magnetic ground state among collinear orders", "method": {"name": "r²SCAN+rVV10", "program": "dft", "known_error": "On insulators without a U in our tests, it told rightly whether a magnet has a net moment or is an antiferromagnet in 124 of 135, missed measured ordered moments by 0.4 μB on average, and gave an order to 9 of 22 that really have none. Its competing phases and elements may have used any of our builds. Put on one zero, their energies agreed within 0.13 meV per atom in nine of ten, but about one magnetic run in fifty ended in another state."}, "notes": ["The moments are spins alone, and a site's is that within a sphere whose radius is about 0.4 of its atom's shortest bond. That holds only a third to three quarters of a 4d or 5d ion's spin.", "The values with spin–orbit coupling rest on a further run, with no atom moved and the spins started along c. All the others leave it out.", "Without a U, the gap in r²SCAN+rVV10 of a compound with moments on an open d shell can be several times too narrow.", "With spin–orbit coupling a gap in r²SCAN+rVV10 is usually too narrow, so it needn't be nearer the real one than the gap without.", "The magnetic orders were compared without spin–orbit coupling, which is strong on Ru, and can change which is lowest."], "caution": "Some of these results are doubtful; see the notes after them.", "structure": {"cell": {"a": 6.739, "c": 8.527}, "sites": [["Cs", "2a", 0, 0, 0], ["Tl", "2b", 0, 0, 0.5], ["Ru", "2c", 0, 0.5, 0.25], ["O", "8g", 0.1299, 0.3241, 0.3655]], "relaxed_in": "r²SCAN+rVV10", "starting_structure": "a calculated one from the Alexandria database"}, "values": {"magnetic_order": "antiferromagnetic", "kind_of_order_is_decided_in_this_method": true, "net_moment_μB_per_formula_unit": 0.0, "site_moments_μB": {"Ru": [0.79, -0.79], "O": [0.16, -0.16]}, "with_spin_orbit": {"sizes_of_spin_moments_μB": {"Ru": 0.79, "O": 0.16}}, "without_it_on_the_same_k_points": {"sizes_of_spin_moments_μB": {"Ru": 0.79, "O": 0.16}}, "list_of_orders": [{"order": "the ground state's order (spins opposed in all of the Ru–Ru pairs at 6.39 Å and none at 6.74 Å)", "energy_meV_per_magnetic_atom": -7.6}, {"order": "spins opposed in half of the Ru–Ru pairs at 6.39 Å and half at 6.74 Å", "energy_meV_per_magnetic_atom": -4.0}, {"order": "spins opposed in half of the Ru–Ru pairs at 6.39 Å and all at 6.74 Å", "energy_meV_per_magnetic_atom": -4.0}, {"order": "parallel spins", "energy_meV_per_magnetic_atom": 0}]}, "ground_state": {"method": "r²SCAN+rVV10", "program": "dft", "energy_above_hull_meV_per_atom": 177}, "notes_on_the_results": {"notes": ["By their coarse meshes of k-points, the list's energies can be several meV off.", "Spins are opposed in all of the Ru–Ru pairs at 6.39 Å and in none at 6.74 Å. The spins form alternating (001) layers, 4.3 Å apart. With its spins parallel, the net moment is 2.00 μB per formula unit, which counts the spin outside the spheres too.", "This is the lowest state found from eight collinear starts. The list's distances and energies, per Ru, are from rougher runs with fewer k-points, on the structure relaxed from parallel spins. With the full k-points, and relaxed only where that promised a gain, this state lies 7.6 meV per Ru below parallel spins. Relaxing this order promised next to no gain, so its structure is the one to which the parallel start relaxed. The list leaves out the state without moments, which lies at +541."]}}